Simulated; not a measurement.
{"formula": "Ba3Sb2O6", "space_group": "P-1", "property": "orbital make-up of the electronic states", "method": {"name": "r²SCAN, with Löwdin's projections of the states", "program": "our DFT code", "known_error": "In our tests on 61 crystals, our DFT code and VASP agreed within 0.05 eV on a centre and 1 point on a share nine times in ten, but another choice of orbitals often changes a share by 10 to 60% of itself, and typically moves a centre by 0.1 eV, or by 0.3 for an early metal's d and 0.7 for a metal's p."}, "notes": ["Our DFT code projects the states on free atoms' orbitals, made orthogonal by Löwdin's method, and our own script averages over energy, so counts and shares are approximate.", "A shell's centre is the mean energy of the middle 80% of its filled states, over all its element's atoms, and its marks are the means around their 10% and 90% points. Its count includes its share of the bonds, so a formally empty shell has one too.", "What a shell has below the lowest energy that is counted, as in the 2s bands of N, O and F, is left out, so its count can be short.", "Energies are from the valence-band top, and states are counted down to −12 eV, or −17 for Ba 5p and Sb 5s. A shell may have gaps between its marks, so its centre is a mean and needn't be a level. Weight in a distant band can pull a mark far out, and the centre too.", "The shares of the highest filled and the lowest empty state are means over any states that are degenerate with them. Those within 0.3 eV can differ, since a flatter band nearby can outweigh that state.", "The rest of the states lies in shells that aren't named, such as most elements' outer s, or in no orbital, as between the atoms. Most metals' empty p shells aren't projected on, so their neighbours' counts and shares take in part of that weight.", "The empty d shell of Ba is projected on for the shares, and not for the counts.", "The d shell of Ba is wide enough to take in part of the neighbours' states, so its weight in the filled states can be too high.", "These states are calculated without spin–orbit coupling, which would split Ba 5p and Sb 5p.", "The remaining notes are on the crystal's structure and ground state.", "The gap in r²SCAN is typically 20 to 30% too narrow, by our tests."], "structure": {"cell": {"a": 6.166, "b": 9.799, "c": 12.159, "alpha": 105.02, "beta": 90.39, "gamma": 107.98}, "sites": [["Ba", "1a", 0, 0, 0], ["Ba", "2i", 0.1498, 0.2753, 0.7886], ["Ba", "2i", 0.2201, 0.3971, 0.2041], ["Ba", "2i", 0.3893, 0.7895, 0.4392], ["Ba", "2i", 0.4866, 0.966, 0.7996], ["Sb", "2i", 0.0453, 0.0986, 0.3777], ["Sb", "2i", 0.2387, 0.4956, 0.583], ["Sb", "2i", 0.3167, 0.6644, 0.9936], ["O", "2i", 0.0102, 0.5654, 0.3223], ["O", "2i", 0.0276, 0.1108, 0.22], ["O", "2i", 0.0664, 0.7487, 0.012], ["O", "2i", 0.2056, 0.9514, 0.3455], ["O", "2i", 0.2663, 0.0384, 0.6386], ["O", "2i", 0.3776, 0.7082, 0.6556], ["O", "2i", 0.3907, 0.68, 0.1516], ["O", "2i", 0.4353, 0.4184, 0.6584], ["O", "2i", 0.4365, 0.1616, 0.0205]], "relaxed_in": "r²SCAN", "starting_structure": "a measured one from the Crystallography Open Database"}, "values": {"filled_shells": {"Ba 5p": {"electrons_per_atom": 5.9, "centre_eV": -11.4, "lower_mark_eV": -11.7, "upper_mark_eV": -10.5}, "Sb 5s": {"electrons_per_atom": 1.3, "centre_eV": -6.28, "lower_mark_eV": -7.9, "upper_mark_eV": -0.5}, "Sb 5p": {"electrons_per_atom": 1.8, "centre_eV": -3.22, "lower_mark_eV": -4.6, "upper_mark_eV": -0.7}, "O 2p": {"electrons_per_atom": 5.2, "centre_eV": -2.29, "lower_mark_eV": -4.8, "upper_mark_eV": -1.1}}, "shares_within_0.3_eV_of_the_valence_band_top_percent": {"O 2p": 52, "Sb 5s": 19, "Sb 5p": 19, "Ba 5d": 5, "the rest": 4}, "shares_within_0.3_eV_of_the_conduction_band_bottom_percent": {"Sb 5p": 37, "Ba 5d": 24, "O 2p": 20, "Sb 5s": 1, "the rest": 18}, "shares_of_the_highest_filled_state_percent": {"O 2p": 48, "Sb 5s": 23, "Sb 5p": 21, "Ba 5d": 5, "the rest": 4}, "shares_of_the_lowest_empty_state_percent": {"Sb 5p": 31, "Ba 5d": 27, "O 2p": 19, "Sb 5s": 1, "the rest": 22}}, "ground_state": {"method": "r²SCAN", "program": "our DFT code", "energy_above_hull_meV_per_atom": 0, "magnetic_order": "none"}, "notes_on_the_results": {"notes": ["The highest energy at which Ba 5p holds most of the states is −10.99 eV, and the next band begins 3.10 eV above that."]}, "run_times": {"this_property": ["Our DFT code, r²SCAN single point with density of states, 2 runs (33 atoms, 45 k-points, 350-point k-mesh for the density of states): 2.8 to 3.0 min each on 16 vCPUs (AMD EPYC).", "Of these, the runs added for the analysis of the shells (methods run: r²SCAN) used 47 vCPU-minutes.", "Of these, the runs added for the analysis of the band edges (methods run: r²SCAN) used 45 vCPU-minutes.", "A calculation may also rest on runs that weren't added for it."]}}